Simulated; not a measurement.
{"formula": "LiAsO2", "space_group": "P2_1/c", "property": "spin–orbit splittings at the band edges", "method": {"name": "r²SCAN with spin–orbit coupling", "program": "dft", "known_error": "In our tests on 11 semiconductors with no atom heavier than tellurium, r²SCAN's split-off energies were typically 5% under the measured ones (in Carrier and Wei, arXiv:cond-mat/0403409), while its gaps are usually too narrow, and its spin splittings have had only one test against measurement (Sakano et al., arXiv:1205.3005)."}, "notes": ["The bands, and so the gap, were made self-consistent with spin–orbit coupling, with no atom moved.", "The crystal has an inversion, which with time reversal keeps every level twofold, so no band's spins are split.", "Coordinates of k are in the reciprocal axes of the conventional cell.", "The remaining notes are on the crystal's structure and ground state.", "The gap in r²SCAN+rVV10 is typically 20 to 30% too narrow, by our tests."], "values": {"r²SCAN_gap_without_the_coupling_eV": 4.17, "r²SCAN_gap_with_the_coupling_eV": 4.17, "valence_top_at": "near k = (0.08, 0, −0.08)", "conduction_bottom_at": "near k = (0.4, 0, 0.46)", "valence_spin_splitting_meV": 0, "valence_spin_splitting_coefficient_α_eV_Å": 0, "conduction_spin_splitting_meV": 0, "conduction_spin_splitting_coefficient_α_eV_Å": 0}, "structure": {"cell": {"a": 4.697, "b": 16.48, "c": 5.434, "beta": 89.84}, "sites": [["Li", "4e", 0.2568, 0.2082, 0.3513], ["Li", "4e", 0.2439, 0.7076, 0.4811], ["As", "4e", 0.2276, 0.5977, 1.0128], ["As", "4e", 0.2709, 0.0969, 0.8836], ["O", "4e", 0.1019, 0.6166, 0.6974], ["O", "4e", 0.1563, 0.6907, 0.1377], ["O", "4e", 0.3432, 0.1901, 0.008], ["O", "4e", 0.3989, 0.1168, 0.5675]], "relaxed_in": "r²SCAN+rVV10", "starting_structure": "a guess, made by putting other elements into another crystal's structure, and relaxing or resizing it with learned potentials"}, "ground_state": {"method": "r²SCAN+rVV10", "program": "dft", "energy_above_hull_meV_per_atom": 3, "magnetic_order": "none"}, "notes_on_the_results": {"notes": ["Without the coupling, neither edge is a threefold level that lies clear of the other bands, so no split-off energy is given."]}, "run_times": {"this_property": ["r²SCAN single point (32 atoms, 24 k-points): 38 s on 4 vCPUs (Intel Xeon).", "r²SCAN single point (32 atoms, 96 k-points): 14 s on 16 vCPUs (Intel Xeon).", "r²SCAN single point with band energies, 2 runs (32 atoms, 24 k-points): 12 s (bands at 17 k-points) and 28 s (bands at 64 k-points) on 16 vCPUs (Intel Xeon).", "r²SCAN+SOC single point with band energies (32 atoms, 24 k-points, with a search for the band edges over many further k-points): 23 s on 16 vCPUs (Intel Xeon).", "Together these used 23 vCPU-minutes."]}}